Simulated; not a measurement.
{"formula": "Ca5Sn2P6", "space_group": "Pbam", "property": "band gap", "method": {"name": "HSE06, without phonons or spin–orbit coupling, but for the values that name the coupling", "program": "dft", "known_error": "In our tests on 150 semiconductors to which it gave 1 to 4 eV, HSE06 missed the measured gap by 0.3 eV on average, and was up to about 1 eV too narrow in ionic ones."}, "notes": ["HSE06's band edges were sought on its k-mesh, at points where the ground state's bands lie at or near their edges, and where its own levels pointed to a narrower gap. So a place that symmetry doesn't fix is usually taken from those bands, and is only rough.", "The change that spin–orbit coupling makes to the gap is from HSE06 made self-consistent with it.", "Coordinates of k are in the reciprocal axes of the conventional cell."], "values": {"band_gap_eV": 1.19, "gap_type": "indirect", "valence_top_at": "near k = (0, 0, 0.14)", "conduction_bottom_at": "Γ", "least_direct_gap_eV": 1.28, "least_direct_gap_at": "Γ", "band_gap_with_spin_orbit_eV": 1.19, "least_direct_gap_with_spin_orbit_eV": 1.27}, "structure": {"cell": {"a": 11.554, "b": 13.368, "c": 4.018}, "sites": [["Ca", "2a", 0, 0, 0], ["Ca", "4g", 0.1196, 0.2385, 0], ["Ca", "4g", 0.125, 0.57, 0], ["Sn", "4h", 0.2162, 0.8946, 0.5], ["P", "4g", 0.1305, 0.803, 0], ["P", "4h", 0.0694, 0.3871, 0.5], ["P", "4h", 0.1699, 0.0786, 0.5]], "relaxed_in": "r²SCAN", "starting_structure": "a calculated one from the Open Quantum Materials Database"}, "ground_state": {"method": "r²SCAN", "program": "dft", "energy_above_hull_meV_per_atom": 2, "band_gap_eV": 0.85, "band_gap_with_spin_orbit_eV": 0.85, "magnetic_order": "none"}, "notes_on_the_results": {"notes": ["At their nearest, the two edges' k-points lie 0.22 Å⁻¹ apart."]}, "run_times": {"this_property": ["HSE06 single point with band energies (26 atoms, 24 k-points, bands at 7 k-points): 32 s on 32 vCPUs (AMD EPYC).", "HSE06 single point with band energies (26 atoms, 6 k-points, bands at 1 k-point): 17 s on 16 vCPUs (AMD EPYC).", "HSE06+SOC single point with band energies (26 atoms, 6 k-points, bands at 1 k-point): 48 s on 32 vCPUs (AMD EPYC).", "Together these used 47 vCPU-minutes."]}}